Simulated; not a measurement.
{"formula": "CaGa2S4", "space_group": "P2_1/c", "property": "Bader charges", "method": {"name": "r²SCAN, with Bader's analysis of the density", "program": "our DFT code", "known_error": "In our tests on over 100 crystals, our DFT code's and VASP's mean charges of an element differed by 0.01 e in the median, and by about 0.3 e at most, in perchlorates, where our DFT code's match a calculation with all the electrons."}, "notes": ["Sites are numbered by element in the order of the structure's list, and are given only where an element's atoms differ by 0.05 e or more.", "A Bader charge is not an oxidation state: in a salt it's usually smaller, and in an alloy it also counts how the atoms share the space.", "Our own script averages the atoms' charges, and gives any maximum of the density on a bond between two like atoms of a non-metal or metalloid to those atoms.", "The remaining notes are on the crystal's structure and ground state.", "The gap in r²SCAN is typically 20 to 30% too narrow, by our tests."], "structure": {"cell": {"a": 7.262, "b": 27.129, "c": 6.862, "beta": 109.4}, "sites": [["Ca", "4e", 0.0464, 0.1931, 0.0995], ["Ca", "4e", 0.3268, 0.5708, 0.9432], ["Ga", "4e", 0.0167, 0.0645, 0.2328], ["Ga", "4e", 0.2687, 0.0519, 0.9454], ["Ga", "4e", 0.291, 0.1502, 0.631], ["Ga", "4e", 0.4488, 0.7347, 0.0814], ["S", "4e", 0.0106, 0.5973, 0.5857], ["S", "4e", 0.0195, 0.6302, 0.0723], ["S", "4e", 0.215, 0.5144, 0.2362], ["S", "4e", 0.2421, 0.7469, 0.7544], ["S", "4e", 0.2636, 0.2207, 0.8076], ["S", "4e", 0.3141, 0.0292, 0.282], ["S", "4e", 0.4297, 0.1576, 0.3733], ["S", "4e", 0.489, 0.0982, 0.8609]], "relaxed_in": "r²SCAN", "starting_structure": "a measured one from the Crystallography Open Database"}, "values": {"mean_charges_e": {"Ca": 1.58, "Ga": 1.33, "S": -1.06}, "charges_of_unlike_sites_e": {"S1": -1.11, "S2": -1.06, "S3": -1.02, "S4": -1.08, "S5": -1.09, "S6": -1.06, "S7": -1.06, "S8": -0.98}, "mean_basin_volumes_Å3": {"Ca": 14.2, "Ga": 12.2, "S": 30.2}}, "ground_state": {"method": "r²SCAN", "program": "our DFT code", "energy_above_hull_meV_per_atom": 0, "magnetic_order": "none"}, "run_times": {"this_property": ["Our DFT code, r²SCAN single point with Bader charges (56 atoms, 30 k-points): 80 s on 16 vCPUs (AMD EPYC)."]}}